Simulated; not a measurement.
{"formula": "AmSi2", "space_group": "I4_1/amd", "property": "magnetic ground state among collinear orders", "method": {"name": "r²SCAN", "program": "dft", "known_error": "On compounds of Ce, Yb and the actinides in our tests, it told rightly whether a magnet has a net moment or is an antiferromagnet in 29 of 41, and gave moments to 30 of 43 that have no magnetic order."}, "notes": ["The moments are spins alone, and a site's is that within a sphere whose radius is about 0.4 of its atom's shortest bond.", "The values with spin–orbit coupling rest on a further run, with no atom moved and the spins started along c. All the others leave it out.", "Nearly all the compounds of Am from which the hull is built are copies of like elements' compounds, so a missing competing phase is likelier than usual.", "A partly filled 5f shell has several states in r²SCAN, and a calculation can end in one that is up to 0.1 eV per atom above the lowest, with another gap and another ranking of the magnetic orders. In our tests, r²SCAN's volumes for metals with moments on americium ran from 4 to 15% too large. In our tests against measurement, r²SCAN bound trivalent americium too weakly, by about 0.8 eV for each Am atom, and tetravalent by 0.4. So it can make americium divalent where it really isn't.", "The moments on americium are the spins alone, without the orbital moment. In trivalent americium, the usual kind, the orbital moment cancels the spin, so americium may really have no moment.", "The fillings of the 5f orbitals in these states weren't compared, so some of the difference between them may not be a coupling of the spins.", "DFT can miss strong correlation in the 5f bands of americium, so the real states at the Fermi level may be quite different.", "r²SCAN can give a metal moments that are too large, or that the real one lacks, and can choose the wrong order."], "caution": "Some of these results are doubtful; see the notes after them.", "structure": {"origin_choice": 2, "cell": {"a": 4.115, "c": 13.775}, "sites": [["Am", "4a", 0, 0.75, 0.125], ["Si", "8e", 0, 0.25, 0.291]], "relaxed_in": "r²SCAN", "starting_structure": "a guess, made by putting other elements into another crystal's structure, with its cell estimated from like compounds, by learned potentials and a fit to DFT's volumes"}, "values": {"magnetic_order": "antiferromagnetic", "kind_of_order_is_decided_in_this_method": true, "net_moment_μB_per_formula_unit": 0.0, "site_moments_μB": {"Am": [6.3, -6.3]}, "with_spin_orbit": {"sizes_of_spin_moments_μB": {"Am": 6.05}}, "without_it_on_the_same_k_points": {"sizes_of_spin_moments_μB": {"Am": 6.29}}, "list_of_orders": [{"order": "spins opposed in 1/4 of the Am–Am pairs at 4.01 Å and half at 4.15 Å", "energy_meV_per_magnetic_atom": -30}, {"order": "the ground state's order (spins opposed in all of the Am–Am pairs at 4.01 Å and none at 4.15 Å)", "energy_meV_per_magnetic_atom": -29}, {"order": "spins opposed in half of the Am–Am pairs at 4.01 Å and all at 4.15 Å", "energy_meV_per_magnetic_atom": -21}, {"order": "spins opposed in 3/4 of the Am–Am pairs at 4.01 Å and half at 4.15 Å", "energy_meV_per_magnetic_atom": -14.1}, {"order": "parallel spins", "energy_meV_per_magnetic_atom": 0}]}, "ground_state": {"method": "r²SCAN", "program": "dft", "energy_above_hull_meV_per_atom": 0}, "notes_on_the_results": {"notes": ["By their coarse meshes of k-points, the list's energies can be several meV off.", "Spins are opposed in all of the Am–Am pairs at 4.01 Å and in none at 4.11 Å. The spins form alternating (001) layers, 3.4 Å apart.", "This is the lowest state found from six collinear starts. The list's distances and energies, per Am, are from rougher runs with fewer k-points, on the structure relaxed from parallel spins. With the two compared states relaxed and with the full k-points, this state lies 38 meV per Am below parallel spins. The order that is lowest in the list has no final run to set against this one, so the pattern of the opposed spins is in doubt. The list leaves out further states, from +9.1 up."]}}